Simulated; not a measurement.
{"formula": "YCu2O4", "space_group": "C2/c", "property": "magnetic ground state among collinear orders", "method": {"name": "r²SCAN", "program": "dft", "known_error": "On insulators without a U in our tests, it told rightly whether a magnet has a net moment or is an antiferromagnet in 124 of 135, missed measured ordered moments by 0.4 μB on average, and gave an order to 9 of 22 that really have none."}, "notes": ["The moments are spins alone, and a site's is that within a sphere whose radius is about 0.4 of its atom's shortest bond.", "A label such as Cu1 counts that element's sites, in the structure's order."], "caution": "Some of these results are doubtful; see the notes after them.", "values": {"magnetic_order": "antiferromagnetic", "kind_of_order_is_decided_in_this_method": true, "net_moment_μB_per_formula_unit": 0.0, "site_moments_μB": {"Cu1": [0.57, -0.57], "O1": [0.07, -0.07], "O2": [0.07, -0.07]}, "list_of_orders": [{"order": "the ground state's order (spins opposed in all of the Cu1–Cu1 pairs at 2.80 Å, all at 5.56 Å, none at 5.60 Å and none at 5.68 Å)", "energy_meV_per_magnetic_atom": -4.3}, {"order": "spins opposed in all of the Cu1–Cu1 pairs at 2.80 Å, none at 5.56 Å, none at 5.60 Å and none at 5.68 Å", "energy_meV_per_magnetic_atom": -2.0}, {"order": "spins opposed in half of the Cu1–Cu1 pairs at 2.80 Å, none at 5.56 Å, all at 5.60 Å and none at 5.68 Å", "energy_meV_per_magnetic_atom": -1.0}, {"order": "spins opposed in half of the Cu1–Cu1 pairs at 2.80 Å, half at 5.56 Å, all at 5.60 Å and all at 5.68 Å", "energy_meV_per_magnetic_atom": -0.4}, {"order": "parallel spins", "energy_meV_per_magnetic_atom": 0}]}, "structure": {"cell": {"a": 7.847, "b": 9.557, "c": 5.601, "beta": 133.7}, "sites": [["Y", "4e", 0, 0.3752, 0.25], ["Cu", "4a", 0, 0, 0], ["Cu", "4c", 0.25, 0.25, 0], ["O", "8f", 0.1536, 0.1785, 0.1951], ["O", "8f", 0.2104, 0.4251, 0.0997]], "relaxed_in": "r²SCAN", "starting_structure": "a calculated one from the Materials Project"}, "ground_state": {"method": "r²SCAN", "program": "dft", "energy_above_hull_meV_per_atom": 0}, "notes_on_the_results": {"notes": ["By their coarse meshes of k-points, the list's energies can be several meV off.", "Spins are opposed in all of the Cu1–Cu1 pairs at 2.80 Å. The spins form alternating (1 1 −1) layers, 2.4 Å apart.", "This is the lowest state found from 14 collinear starts. The list's distances and energies, per magnetic atom, are from rougher runs with fewer k-points, on the structure relaxed from parallel spins. With the full k-points, and relaxed only where that promised a gain, this state lies 4.3 meV per magnetic atom below parallel spins. The list leaves out further states, from +0.2 up. In the list, the state at 0 is a metal. The atoms that count as magnetic here are half of the Cu.", "Without a U, the gap in r²SCAN of a compound with moments on an open d shell can be several times too narrow."]}}